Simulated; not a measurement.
{"formula": "La5Fe3Al2", "space_group": "I2_13", "property": "Bader charges", "method": {"name": "r²SCAN, with Bader's analysis of the density", "program": "our DFT code", "known_error": "In our tests on over 100 crystals, our DFT code's and VASP's mean charges of an element differed by 0.01 e in the median, and by about 0.3 e at most, in perchlorates, where our DFT code's match a calculation with all the electrons."}, "notes": ["Sites are numbered by element in the order of the structure's list, and are given only where an element's atoms differ by 0.05 e or more.", "A range is over the atoms of one site, which the magnetic order or its distortion makes unlike.", "A Bader charge is not an oxidation state: in a salt it's usually smaller, and in an alloy it also counts how the atoms share the space.", "Our own script averages the atoms' charges, and gives any maximum of the density on a bond between two like atoms of a non-metal or metalloid to those atoms.", "Electrons between the atoms, as in an electride, count as an atom's unless the density has a maximum there.", "The remaining notes are on the crystal's structure and ground state.", "r²SCAN puts the magnetic metals Cr, Fe and Co too low in energy beside many of their compounds, so one that has been made can seem unstable, most of all where that element is among its competing phases.", "r²SCAN can give a metal moments that are too large, or that the real one lacks, and can choose the wrong order."], "caution": "The crystal's structure or ground state is in some doubt; see the notes after the results.", "structure": {"cell": {"a": 9.975}, "sites": [["La", "8a", 0.1035, 0.1035, 0.1035], ["La", "12b", 0.44, 0, 0.25], ["Fe", "12b", 0.8577, 0, 0.25], ["Al", "8a", 0.2932, 0.2932, 0.2932]], "relaxed_in": "r²SCAN", "starting_structure": "a guess, made by putting other elements into another crystal's structure, and relaxing or resizing it with learned potentials"}, "values": {"mean_charges_e": {"La": 0.91, "Fe": -1.55, "Al": 0.05}, "charges_of_unlike_sites_e": {"La1": 0.8, "La2": 0.98, "Fe": {"from": -1.59, "to": -1.51}}, "mean_basin_volumes_Å3": {"La": 26.2, "Fe": 25.7, "Al": 20.1}}, "ground_state": {"method": "r²SCAN", "program": "our DFT code", "energy_above_hull_meV_per_atom": 214, "magnetic_order": "antiferromagnetic"}, "notes_on_the_results": {"notes": ["The remaining notes are on the crystal's structure and ground state.", "A non-collinear magnetic order, of which none was calculated, is likely to be lower.", "In its magnetic order, a distortion strains the crystal by up to 0.8% and shifts atoms by up to 0.05 Å, which is averaged out in the structure that is given."]}, "run_times": {"this_property": ["Our DFT code, r²SCAN single point with Bader charges (40 atoms, 108 k-points, spin-polarised): 27 min on 16 vCPUs (Intel Xeon)."]}}